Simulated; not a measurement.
{"formula": "C9H10N4O2S", "space_group": "P-1", "property": "relaxed structure and formation energy", "method": {"name": "r²SCAN+rVV10", "program": "dft", "known_error": "On molecular and organic crystals with hydrogen in our tests, none with a Hubbard U, it put 14 formation energies 0.1 eV per atom below their measured enthalpies, and made volumes 5% too small, on average. Its competing phases and elements may have used any of our builds. Put on one zero, their energies agreed within 0.13 meV per atom in nine of ten, but about one magnetic run in fifty ended in another state."}, "notes": ["The hull is built from a list of measured and predicted phases of these elements, in the same method. Most of those were relaxed by a learned potential and then loosely by DFT, which in a few left the potential's cell as it was.", "The formation energy leaves out zero-point energy, which matters with so much hydrogen, and in our tests those of compounds rich in N–H bonds lay 0.06 to 0.19 eV per atom below their measured enthalpies.", "The cohesive energy is relative to free atoms, and not to free molecules.", "An organic compound can lie far above the hull and still keep, since its bonds change only over high barriers.", "The groups are judged by their atoms' distances, and leave out bonds to metals.", "A label such as C1 counts that element's sites, in the structure's order.", "The formation energy is relative to graphite, H₂ molecules, O₂ molecules, N₂ molecules and orthorhombic S₈.", "Our list of phases has no other structure of this formula, so none was compared.", "In a crystal of molecules, the gap in r²SCAN+rVV10 was typically 35 to 45% narrower than by G₀W₀ in our tests."], "values": {"formation_energy_eV_per_atom": -0.193, "energy_above_hull_meV_per_atom": 201, "cohesive_energy_eV_per_atom": 4.84, "band_gap_eV": 3.1, "gap_is_direct": false, "least_direct_gap_eV": 3.17, "density_g_per_cm3": 1.61, "volume_Å3_per_atom": 9.42, "magnetic_order": "none", "covalent_groups_of_non_metals_per_formula_unit": {"C9H10N4O2S": 1}, "dimensions_of_bonding": 0, "is_polar": false, "nearest_neighbours_Å": {"H–N": 1.01, "C–H": 1.08, "C–N": 1.15, "C–O": 1.23, "C–C": 1.42, "C–S": 1.75}, "neighbours": {"C1": "1 O at 1.23 Å, 1 N at 1.42 Å and 1 C at 1.44 Å", "C2": "3 C (1 at 1.42 and 2 at 1.44 Å)", "C3": "2 N at 1.31 and 1.36 Å (125° apart) and 1 S at 1.75 Å", "C4": "2 N at 1.33 and 1.36 Å and 1 C at 1.42 Å", "C5": "3 H at 1.09 Å and 1 S at 1.79 Å", "C6": "2 H at 1.09 Å (105° apart) and 2 C at 1.45 and 1.53 Å (C–C–C 110°)", "C7": "1 O at 1.24 Å and 2 C at 1.44 and 1.53 Å", "C8": "3 H (1 at 1.08 and 2 at 1.09 Å) and 1 N at 1.46 Å", "C9": "1 N at 1.15 Å and 1 C at 1.45 Å (N–C–C 180°)", "H1, H2, H3, H4, H5, H7, H9 and H10": "1 C at 1.08 to 1.09 Å", "H6": "1 N at 1.01 Å, facing 1 N at 2.56 Å (N–H···N 132°)", "H8": "1 N at 1.02 Å, facing 1 O at 1.88 Å (N–H···O 126°)", "O1 and O2": "1 C at 1.23 to 1.24 Å", "N1": "2 C at 1.31 and 1.36 Å (118° apart)", "N2": "3 C (1 at 1.36, 1 at 1.42 and 1 at 1.46 Å)", "N3": "2 H at 1.01 and 1.02 Å (120° apart) and 1 C at 1.33 Å", "N4": "1 C at 1.15 Å", "S": "2 C at 1.75 and 1.79 Å (102° apart)"}, "lowest_mixture_of_other_formulas": [{"formula": "NH4CH2O2N", "space_group": "Ibam", "share_of_atoms": 0.423, "formation_energy_eV_per_atom": -0.731, "structure_is_from": "the Materials Project"}, {"formula": "C", "share_of_atoms": 0.282}, {"formula": "C3H6N6", "space_group": "P2_1/c", "share_of_atoms": 0.128, "formation_energy_eV_per_atom": -0.23}, {"formula": "(NH4)2S5", "space_group": "P2_1/c", "share_of_atoms": 0.096, "formation_energy_eV_per_atom": -0.3, "structure_is_from": "the Materials Project"}, {"formula": "(NH4)2S", "space_group": "Fm-3m", "share_of_atoms": 0.07, "formation_energy_eV_per_atom": -0.377, "structure_is_from": "OQMD"}], "energy_above_that_mixture_meV_per_atom": 201}, "structure": {"cell": {"a": 6.394, "b": 8.754, "c": 9.392, "alpha": 72.75, "beta": 78.12, "gamma": 82.7}, "sites": [["C", "2i", 0.0658, 0.156, 0.1773], ["C", "2i", 0.0989, 0.9149, 0.8601], ["C", "2i", 0.1291, 0.8985, 0.3545], ["C", "2i", 0.1331, 0.0792, 0.785], ["C", "2i", 0.1454, 0.6054, 0.566], ["C", "2i", 0.1985, 0.6445, 0.0418], ["C", "2i", 0.2279, 0.8232, 0.9698], ["C", "2i", 0.3467, 0.1185, 0.3315], ["C", "2i", 0.3434, 0.5768, 0.148], ["H", "2i", -0.0269, 0.6262, 0.5973], ["H", "2i", 0.0333, 0.6242, 0.0987], ["H", "2i", 0.1862, 0.5399, 0.481], ["H", "2i", 0.2267, 0.5794, 0.9559], ["H", "2i", 0.2156, 0.5422, 0.6655], ["H", "2i", 0.3069, 0.2689, 0.749], ["H", "2i", 0.2887, 0.1393, 0.4425], ["H", "2i", 0.3728, 0.0987, 0.8916], ["H", "2i", 0.3833, 0.2319, 0.2481], ["H", "2i", 0.4897, 0.0365, 0.3356], ["O", "2i", 0.1123, 0.296, 0.1257], ["O", "2i", 0.3642, 0.8832, 0.0085], ["N", "2i", 0.0198, 0.1688, 0.6776], ["N", "2i", 0.1823, 0.0515, 0.2857], ["N", "2i", 0.2802, 0.1559, 0.813], ["N", "2i", 0.4598, 0.5235, 0.2321], ["S", "2i", 0.2706, 0.7918, 0.498]], "relaxed_in": "r²SCAN+rVV10", "before_relaxation": {"source": "a measured one from the Crystallography Open Database", "space_group": "P-1", "cell": {"a": 6.645, "b": 8.726, "c": 9.409, "alpha": 76.39, "beta": 81.08, "gamma": 82.65}, "sites": [["C", "2i", 0.0539, 0.1643, 0.1817], ["C", "2i", 0.105, 0.9075, 0.8597], ["C", "2i", 0.1253, 0.9128, 0.3482], ["C", "2i", 0.1343, 0.0671, 0.7914], ["C", "2i", 0.1677, 0.6201, 0.5363], ["C", "2i", 0.205, 0.6454, 0.0379], ["C", "2i", 0.2321, 0.8191, 0.97], ["C", "2i", 0.3366, 0.1296, 0.3335], ["C", "2i", 0.3569, 0.5812, 0.1396], ["H", "2i", 0.022, 0.6368, 0.5726], ["H", "2i", 0.0654, 0.6351, 0.0918], ["H", "2i", 0.1836, 0.5717, 0.4507], ["H", "2i", 0.2226, 0.5852, 0.9592], ["H", "2i", 0.2388, 0.5498, 0.6143], ["H", "2i", 0.2835, 0.2429, 0.7769], ["H", "2i", 0.2985, 0.1415, 0.4355], ["H", "2i", 0.3509, 0.0974, 0.8888], ["H", "2i", 0.3592, 0.2333, 0.2687], ["H", "2i", 0.4624, 0.0582, 0.3269], ["O", "2i", 0.0963, 0.3017, 0.1359], ["O", "2i", 0.3633, 0.8805, 0.0115], ["N", "2i", 0.0195, 0.1551, 0.6859], ["N", "2i", 0.1713, 0.0634, 0.2878], ["N", "2i", 0.2761, 0.1453, 0.8218], ["N", "2i", 0.4779, 0.5317, 0.2176], ["S", "2i", 0.2755, 0.8072, 0.4833]]}}, "measured": ["Measured at 120 K: a = 6.645 Å, b = 8.726 Å, c = 9.409 Å, α = 76.39°, β = 81.08° and γ = 82.65° (Trilleras et al., Acta Crystallographica C, 2008; COD 2016478). The relaxed volume is 6.0% smaller. In the measured cell, the relaxed fractional coordinates put the farthest atom 0.47 Å from its measured place."], "notes_on_the_results": {"notes": ["DFT reaches this structure both by itself and after a learned potential has taken the relaxation's first steps. No distortion of lower symmetry was looked for, except any that an order of spins or orbitals brings, so the crystal may be unstable against one.", "Its volume ends 6% smaller than in the measured structure from which it began. The calculation leaves out thermal and zero-point expansion.", "The strongest bonds, judged by their lengths, form separate C₉H₁₀O₂N₄S groups, and the shortest contact between those is H–O at 2.13 Å. Between atoms other than H it is O–O at 2.80 Å.", "No moments survive from a start with parallel spins.", "The band gap is indirect, from the zone-boundary point k = (0.5, 0.5, 0) to the zone-boundary point k = (0.5, 0.5, 0.5). The least direct gap lies at the zone-boundary point k = (0.5, 0.5, 0). Here k is in the reciprocal axes of the conventional cell."]}, "run_times": {"relaxation_and_ground_state": ["The learned potential PET-MAD, first guess at the structure, which DFT may not use (52 atoms): 26 s on 4 vCPUs (AMD EPYC).", "r²SCAN+rVV10 single point, 2 runs (52 atoms, 18 k-points, spin-polarised): 18 to 19 s each on 16 vCPUs (Intel Xeon).", "r²SCAN+rVV10 relaxation, 5 runs (52 atoms): from 6 s (12 k-points, 2 steps) to 22 s (18 k-points, 18 steps) on 16 vCPUs, summing to 64 s.", "r²SCAN+rVV10 single point with band energies, 3 runs (52 atoms, 24 k-points): from 5 s (bands at 15 k-points) to 22 s (bands at 60 k-points) on 16 vCPUs, summing to 45 s.", "Together these used 41 vCPU-minutes."]}}